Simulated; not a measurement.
{"formula": "RbCd3Br7", "space_group": "C2/m", "property": "electric field gradients and quadrupole couplings", "method": {"name": "r²SCAN+rVV10", "program": "dft", "known_error": "In our tests on 74 crystals, 83 quadrupole couplings of various elements lay typically 10% from the measured ones, and within 25% four times in five, though small ones can be far off."}, "notes": ["The gradients are for atoms at rest. Vzz is the tensor's principal value of largest size. A coupling is the size of eQVzz/h, for the isotope's tabulated quadrupole moment Q (Stone, IAEA, INDC(NDS)-0833, 2021). A site's number counts its element's sites in the structure's order.", "The remaining notes are on the crystal's structure and ground state.", "The gap of a halide in r²SCAN+rVV10 is typically 25 to 35% too narrow, by our tests."], "caution": "Some of these results are doubtful; see the notes after them.", "structure": {"cell": {"a": 9.948, "b": 9.837, "c": 6.843, "beta": 80.68}, "sites": [["Rb", "2a", 0, 0, 0], ["Cd", "2b", 0, 0.5, 0], ["Cd", "4h", 0, 0.2889, 0.5], ["Br", "2c", 0, 0, 0.5], ["Br", "4i", 0.3444, 0, 0.7035], ["Br", "8j", 0.1535, 0.2988, 0.7841]], "relaxed_in": "r²SCAN+rVV10", "starting_structure": "a calculated one from the Alexandria database"}, "values": {"sites": {"Rb": {"Vzz_1e21_V_per_m2": 3.62, "asymmetry": 0.63, "isotope": "87Rb", "quadrupole_coupling_size_MHz": 11.7, "highest_NQR_line_MHz": 6.21}, "Cd1": {"Vzz_1e21_V_per_m2": -1.74, "asymmetry": 0.77}, "Cd2": {"Vzz_1e21_V_per_m2": -10.8, "asymmetry": 0.88}, "Br1": {"Vzz_1e21_V_per_m2": 32.2, "asymmetry": 0.31, "Vzz_axis": "along b (towards a neighbouring Cd)", "isotope": "79Br", "quadrupole_coupling_size_MHz": 241, "highest_NQR_line_MHz": 122}, "Br2": {"Vzz_1e21_V_per_m2": -6.18, "asymmetry": 0.04, "Vzz_axis": "at 57° to its shortest bond (to Cd)", "isotope": "79Br", "quadrupole_coupling_size_MHz": 46.1, "highest_NQR_line_MHz": 23.1}, "Br3": {"Vzz_1e21_V_per_m2": -18.5, "asymmetry": 0.92, "Vzz_axis": "at 84° to its shortest bond (to Cd)", "isotope": "79Br", "quadrupole_coupling_size_MHz": 138, "highest_NQR_line_MHz": 78.4}}}, "ground_state": {"method": "r²SCAN+rVV10", "program": "dft", "energy_above_hull_meV_per_atom": 69, "magnetic_order": "none"}, "notes_on_the_results": {"notes": ["By Löwdin's projections, Br1's p orbital along the axis of Vzz holds 1.78 electrons, and the two across it 1.96 each on average; Br2's p orbital along the axis of Vzz holds 1.90 electrons, and the two across it 1.86 each on average; Br3's p orbital along the axis of Vzz holds 1.96 electrons, and the two across it 1.83 each on average. These counts move charge from anions to cations, so they compare only between sites with like neighbours, and to about 0.03 electron. In our tests an imbalance of under 0.2 electron followed the gradient poorly.", "Where the asymmetry is near 1, Vzz's sign and axis say little.", "The remaining notes are on the crystal's structure and ground state.", "The crystal's strongest bonds, judged by their lengths, formed layers before its relaxation, and now form a three-dimensional network."]}, "run_times": {"this_property": ["r²SCAN+rVV10 single point with electric field gradients (11 atoms, 128 k-points): 11 s on 16 vCPUs (Intel Xeon).", "r²SCAN+rVV10 single point (11 atoms, 128 k-points): 10 s on 16 vCPUs (Intel Xeon).", "Together these used 5.6 vCPU-minutes."]}}